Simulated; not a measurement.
{"material": "amorphous B₃₉H₃₃C₂₈ at 1.824 g/cm³", "family": "covalent amorphous films", "design": {"base": "B", "second": "C", "second_percent": 28, "third": "H", "third_percent": 33, "fourth": null, "fourth_percent": 0, "packing": 80}, "nominal_atomic_percent": {"B": 39.0, "C": 28.0, "H": 33.0}, "method": "One cell of this glass, which learned potentials quenched from the melt and DFT then relaxed. One cell's values scatter about the glass's. Springs hindered gas molecules from forming while it was hot, and where there is Si they also hinder any O from bonding to C or H. The density is an input. So fast a quench leaves far more dangling bonds than a real film has, and the composition may really crystallise or unmix. VASP then calculated the cells in r²SCAN+rVV10 at one k-point, without spin. A cell counts as relaxed if no force is over 0.15 eV/Å. A learned potential proposes how the ions follow a strain or a field, and directions in which it slides are pinned. That can leave one cell's modulus a fifth too high. The moduli are Voigt's averages, an upper bound. Neighbours are counted within 0.4 Å of the sum of their covalent radii but not across four-membered rings, and their means are over the atoms other than hydrogen. The mean bond length averages each kind of bond's median, and leaves out bonds to hydrogen. The formation energy is from the elements' crystals and molecules, whose runs had their own cutoff and k-meshes, with no correction. The electrons' responses are plain r²SCAN's. The spectrum is of independent electrons on a finer mesh, with the empty bands raised by HSE06's shift. The index is at 633 nm, from ε∞ in a finite field, with that spectrum's dispersion. A defect's absorption can pull a cell's index below √ε∞.", "check_against_measurements": {"summary": "Against measurements on deposited films, at their measured densities, this method's mean error, and its root-mean-square error in a change, were: Young's modulus 15% high and 31% (9 cases, and 4 with no value); index 31% high and 76% (10 cases, and 7 with no value); dielectric constant κ 4% low and 23% (13 cases, and 1 with no value). Over amorphous materials of all sorts, they were 1% high and 2% for 50 bond lengths, and 1% high and 13% for 53 coordination numbers. The index did no better than predicting no change. No formation energy or thermal conductivity was compared.", "properties": {"Young's modulus": {"bar": "missed, with an error in a change of 31%, against a bar of 22% and 143% for predicting no change", "least_change_taken_as_resolved": "37%"}, "dielectric constant κ": {"bar": "missed, with an error in a change of 23%, against a bar of 15% and 40% for predicting no change", "least_change_taken_as_resolved": "27%"}, "mean bond length": {"bar": "missed, with an error in a change of 2.7% among films, against a bar of 2% and 22% for predicting no change", "least_change_taken_as_resolved": "4%"}, "mean coordination number": {"bar": "missed, with an error in a change of 13% (15% among films), against a bar of 10% and 69% for predicting no change", "least_change_taken_as_resolved": "17%"}}, "failed": {"refractive index": "an error in a change of 76%, against a bar of 3.5% and 18% for predicting no change"}}, "atoms_in_the_cell": {"B": 51, "C": 36, "H": 43}, "density_g_per_cm3": 1.824, "youngs_modulus_gpa": 151.102, "mean_coordination": 4.563, "mean_bond_length_angstrom": 1.693, "formation_energy_ev_per_atom": 0.146, "pressure_gpa": 0.982, "static_dielectric_constant": 11.246, "refractive_index": 2.611, "bulk_modulus_gpa": 92.154, "shear_modulus_gpa": 61.588, "electronic_dielectric_constant": 8.203, "hse06_gap_between_levels_at_gamma_ev": 1.146, "failures": [], "structure_from_the_learned_potential": {"cubic_cell_side_angstrom": 9.778, "positions_angstrom": {"B": [[7.092, 2.417, 7.381], [6.054, 2.694, 5.96], [1.515, 0.022, 7.77], [0.71, 8.634, 5.147], [5.922, 5.115, 8.005], [5.11, 8.99, 9.645], [5.247, 5.884, 1.087], [6.486, 0.352, 9.407], [5.63, 0.31, 1.132], [3.567, 9.591, 9.092], [4.12, 5.188, 7.78], [3.988, 0.038, 0.987], [6.852, 4.019, 6.713], [2.715, 2.974, 2.589], [5.645, 7.379, 0.051], [8.571, 3.723, 7.454], [5.779, 8.844, 3.799], [5.315, 0.029, 8.088], [6.126, 1.907, 8.63], [3.633, 6.697, 7.973], [3.219, 8.309, 3.219], [8.88, 4.68, 4.815], [8.992, 4.209, 0.41], [6.283, 0.779, 4.042], [8.065, 6.3, 4.242], [6.964, 5.377, 1.028], [7.506, 8.57, 4.501], [4.884, 5.953, 9.133], [9.425, 1.183, 8.226], [4.005, 2.415, 8.939], [0.912, 3.928, 1.14], [1.726, 1.039, 0.49], [5.249, 1.465, 7.04], [6.375, 6.729, 8.38], [5.441, 9.455, 6.343], [3.45, 2.009, 7.342], [8.327, 6.19, 5.951], [5.124, 4.384, 6.476], [6.913, 7.935, 2.574], [4.507, 1.816, 1.019], [9.111, 8.093, 8.291], [6.291, 1.816, 0.609], [6.419, 9.685, 2.502], [3.442, 3.691, 7.485], [0.282, 6.479, 0.32], [5.562, 8.069, 7.73], [7.32, 5.296, 9.039], [7.438, 6.859, 0.05], [8.157, 4.558, 1.987], [5.78, 4.508, 9.723], [4.318, 2.735, 6.168]], "C": [[7.579, 0.99, 2.616], [8.714, 4.626, 8.742], [4.073, 9.0, 5.533], [8.697, 7.537, 6.824], [9.72, 9.433, 7.675], [9.75, 2.726, 0.818], [1.767, 0.489, 1.99], [2.418, 3.929, 1.353], [2.066, 1.315, 7.063], [2.272, 7.375, 8.377], [8.905, 7.498, 9.722], [0.233, 1.448, 9.763], [9.629, 8.632, 6.451], [5.324, 2.926, 9.686], [6.591, 9.445, 5.179], [8.687, 2.136, 7.211], [5.777, 2.244, 4.425], [2.005, 7.266, 3.315], [0.03, 5.246, 1.341], [1.548, 7.493, 4.683], [4.232, 2.469, 4.602], [2.424, 8.847, 8.488], [1.791, 6.599, 9.623], [8.192, 4.66, 6.245], [1.733, 1.745, 2.91], [0.66, 4.433, 4.756], [8.513, 2.976, 1.475], [7.483, 1.985, 1.638], [4.408, 8.195, 4.244], [8.932, 1.76, 5.755], [8.192, 7.702, 3.501], [3.113, 9.575, 2.294], [7.928, 4.863, 3.561], [3.621, 3.555, 3.745], [6.496, 6.932, 1.374], [3.265, 1.244, 0.016]], "H": [[0.896, 9.651, 2.229], [3.345, 8.484, 6.15], [9.425, 5.416, 8.439], [3.647, 0.489, 2.952], [4.425, 5.756, 1.919], [8.583, 0.755, 5.57], [1.342, 2.13, 7.09], [6.933, 4.495, 3.801], [2.373, 6.253, 3.16], [4.907, 5.082, 5.536], [9.195, 7.906, 3.13], [0.728, 2.166, 2.936], [1.91, 1.383, 3.923], [7.712, 8.033, 6.967], [1.566, 7.145, 7.568], [8.504, 0.946, 3.182], [3.705, 1.54, 4.426], [9.417, 0.686, 0.51], [7.565, 9.664, 9.332], [2.952, 3.628, 0.455], [1.267, 7.528, 2.56], [2.786, 4.919, 1.579], [9.026, 8.309, 0.675], [4.429, 7.524, 7.324], [6.142, 2.936, 3.674], [1.155, 4.786, 5.66], [2.047, 1.027, 6.005], [4.568, 7.151, 4.539], [8.392, 2.406, 5.067], [2.142, 5.576, 9.487], [1.132, 4.921, 3.913], [4.22, 2.297, 2.075], [2.989, 4.194, 4.364], [0.106, 5.562, 2.379], [2.367, 6.954, 0.707], [0.599, 9.603, 4.465], [0.201, 1.8, 5.483], [4.389, 4.216, 3.343], [1.96, 6.784, 5.397], [7.147, 6.379, 5.218], [2.31, 3.996, 7.233], [3.564, 0.133, 5.232], [0.898, 3.377, 4.677]]}}, "structure_relaxed_by_dft": {"cubic_cell_side_angstrom": 9.778, "positions_angstrom": {"B": [[7.121, 2.431, 7.404], [6.028, 2.745, 6.003], [1.544, 9.692, 7.562], [0.838, 8.65, 5.26], [5.899, 5.112, 7.98], [5.082, 9.002, 9.709], [5.247, 5.891, 1.065], [6.425, 0.369, 9.39], [5.601, 0.333, 1.139], [3.543, 9.555, 9.083], [4.086, 5.039, 7.713], [3.944, 0.014, 0.988], [6.939, 4.064, 6.664], [2.723, 2.962, 2.616], [5.631, 7.412, 0.034], [8.688, 3.766, 7.442], [5.801, 8.827, 3.747], [5.18, 0.135, 8.111], [6.12, 1.961, 8.653], [3.616, 6.564, 7.932], [3.205, 8.287, 3.215], [8.882, 4.694, 4.771], [8.994, 4.312, 0.42], [6.227, 0.758, 4.186], [8.038, 6.314, 4.252], [6.948, 5.352, 0.994], [7.615, 8.619, 4.543], [4.852, 5.969, 9.081], [9.451, 1.218, 8.241], [3.936, 2.443, 9.052], [0.912, 4.002, 1.159], [1.704, 1.083, 0.54], [5.27, 1.496, 7.049], [6.34, 6.746, 8.359], [5.443, 9.342, 6.369], [3.399, 1.976, 7.298], [8.442, 6.21, 5.946], [5.315, 4.42, 6.388], [6.926, 7.818, 2.62], [4.49, 1.799, 1.042], [9.146, 8.12, 8.316], [6.298, 1.822, 0.613], [6.37, 0.068, 2.552], [3.268, 3.586, 7.778], [0.31, 6.546, 0.363], [5.578, 7.932, 7.438], [7.296, 5.282, 8.952], [7.451, 6.878, 0.019], [8.137, 4.609, 1.989], [5.747, 4.515, 9.743], [4.296, 2.873, 6.244]], "C": [[7.631, 1.04, 2.568], [8.744, 4.661, 8.745], [4.088, 8.983, 5.477], [8.777, 7.547, 6.841], [9.713, 9.48, 7.747], [9.723, 2.783, 0.778], [1.741, 0.461, 1.994], [2.399, 3.952, 1.417], [2.077, 1.231, 6.914], [2.247, 7.314, 8.323], [8.917, 7.53, 9.733], [0.227, 1.5, 9.775], [9.7, 8.698, 6.482], [5.306, 2.942, 9.73], [6.62, 9.42, 5.2], [8.706, 2.141, 7.23], [5.745, 2.242, 4.488], [1.998, 7.254, 3.362], [0.036, 5.307, 1.357], [1.426, 7.397, 4.716], [4.198, 2.516, 4.68], [2.435, 8.767, 8.364], [1.821, 6.638, 9.66], [8.299, 4.672, 6.263], [1.736, 1.734, 2.912], [0.645, 4.385, 4.663], [8.542, 3.032, 1.495], [7.522, 2.012, 1.599], [4.436, 8.16, 4.186], [8.952, 1.774, 5.761], [8.225, 7.748, 3.479], [3.084, 9.537, 2.295], [7.881, 4.874, 3.563], [3.626, 3.58, 3.757], [6.518, 6.921, 1.342], [3.206, 1.246, 0.032]], "H": [[0.86, 9.636, 2.257], [3.331, 8.456, 6.05], [9.398, 5.497, 8.443], [3.642, 0.443, 2.958], [4.456, 5.796, 1.939], [8.672, 0.743, 5.59], [1.329, 2.023, 6.993], [6.882, 4.486, 3.783], [2.376, 6.244, 3.171], [5.051, 5.157, 5.485], [9.247, 7.84, 3.122], [0.724, 2.148, 2.932], [1.899, 1.356, 3.926], [7.794, 8.055, 6.919], [1.494, 7.055, 7.564], [8.502, 1.038, 3.226], [3.628, 1.604, 4.533], [9.376, 0.747, 0.511], [7.493, 9.656, 9.225], [2.866, 3.624, 0.48], [1.262, 7.519, 2.59], [2.802, 4.939, 1.624], [9.029, 8.344, 0.698], [4.396, 7.366, 7.185], [6.115, 2.887, 3.693], [1.176, 4.595, 5.599], [2.135, 1.058, 5.836], [4.616, 7.115, 4.491], [8.353, 2.389, 5.088], [2.174, 5.607, 9.586], [1.165, 4.915, 3.867], [4.179, 2.29, 2.095], [3.009, 4.28, 4.332], [0.129, 5.534, 2.419], [2.424, 7.055, 0.703], [1.048, 9.669, 4.675], [0.213, 1.877, 5.465], [4.423, 4.2, 3.334], [1.641, 6.57, 5.39], [7.179, 6.42, 5.242], [2.069, 3.732, 7.714], [3.611, 0.124, 5.148], [0.8, 3.326, 4.472]]}}, "run_times": ["melt and quenches on learned NEPs in LAMMPS, and an anneal on PET-MAD-S 1.6, 6 runs (130 to 131 atoms): 8,494 to 15,419 s each on 4 vCPUs (AMD EPYC).", "r²SCAN+rVV10 relaxation in VASP, 6 runs (130 to 131 atoms): 406 to 1,091 s each on 16 vCPUs (AMD EPYC, Intel Xeon).", "r²SCAN response to a field in VASP, 4 runs (130 to 131 atoms): 639 to 1,154 s each on 16 vCPUs (AMD EPYC, Intel Xeon).", "r²SCAN+rVV10 force constants in VASP, 3 runs (130 to 131 atoms): 525 to 842 s each on 16 vCPUs (AMD EPYC, Intel Xeon).", "r²SCAN+rVV10 elastic constants in VASP, 6 runs (130 to 131 atoms): 574 to 1,433 s each on 16 vCPUs (AMD EPYC, Intel Xeon).", "HSE06 levels in VASP, 4 runs (130 to 131 atoms): 77 to 121 s each on 16 vCPUs (AMD EPYC, Intel Xeon).", "r²SCAN optical spectrum in VASP, 4 runs (130 to 131 atoms): 196 to 479 s each on 16 vCPUs (AMD EPYC).", "r²SCAN+rVV10 force constants in VASP, with no result: 293 s on 16 vCPUs (Intel Xeon)."]}